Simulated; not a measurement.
{"material": "amorphous Si₅₀Se₅₀", "family": "selector and phase-change alloys", "design": {"base": "Se", "second": "Si", "second_percent": 50, "third": null, "third_percent": 0, "fourth": null, "fourth_percent": 0}, "nominal_atomic_percent": {"Se": 50.0, "Si": 50.0}, "method": "One cell of this glass, which learned potentials quenched from the melt and DFT then relaxed. One cell's values scatter about the glass's. The melts were cooled under a load, which was chosen to bring six trial glasses near their measured densities. So fast a quench leaves more disorder than a real glass has, and the composition may really crystallise or unmix. VASP then calculated the cells in r²SCAN+rVV10 at one k-point, without spin. A learned potential proposes how the ions follow a strain or a field, and directions in which it slides are pinned. That can leave one cell's modulus a fifth too high. The moduli are Voigt's averages, an upper bound. Neighbours are counted within 0.4 Å of the sum of their covalent radii but not across four-membered rings, and their means are over the atoms. The mean bond length averages each kind of bond's median. The formation energy is from the elements' crystals and molecules, with no correction. The electrons' responses are plain r²SCAN's. The spectrum is of independent electrons on a finer mesh, with the empty bands raised by HSE06's shift. Tauc's line is fitted where α is 100,000 to 400,000 per cm. The index is at 1550 nm, from that spectrum alone. The index leaves out the defects' absorption, below the Tauc gap or under 0.25 eV in r²SCAN. A nearly gapless cell's index can be a fifth from the others'.", "check_against_measurements": {"summary": "Against measurements on chalcogenide films and glasses, this method's mean error, and its root-mean-square error in a change, were: density 3% low and 4% (32 cases, and 1 with no value); Young's modulus 14% low and 20% (32 cases); index 7% high and 11% (18 cases); dielectric constant κ 4% high and 24% (8 cases, and 2 with no value); Tauc gap 22% low and 29% (27 cases). Over amorphous materials of all sorts, they were 1% high and 2% for 50 bond lengths, and 1% high and 13% for 53 coordination numbers. Between like materials the Tauc gap did no better than predicting no change. There were too few cases to judge dielectric constant κ. No formation energy or thermal conductivity was compared.", "properties": {"density": {"bar": "met", "least_change_taken_as_resolved": "10%"}, "Young's modulus": {"bar": "missed, with an error in a change of 20%, against a bar of 13% and 44% for predicting no change", "least_change_taken_as_resolved": "22%"}, "refractive index": {"bar": "missed, with an error in a change of 11%, against a bar of 3.5% and 22% for predicting no change", "least_change_taken_as_resolved": "13%"}, "mean bond length": {"bar": "missed, with an error in a change of 2.7% among films, against a bar of 2% and 22% for predicting no change", "least_change_taken_as_resolved": "4%"}, "mean coordination number": {"bar": "missed, with an error in a change of 13% (15% among films), against a bar of 10% and 69% for predicting no change", "least_change_taken_as_resolved": "17%"}}, "failed": {"Tauc gap, between like materials": "an error in a change of 29%, against a bar of 9% and 24% for predicting no change"}}, "atoms_in_the_cell": {"Se": 50, "Si": 50}, "density_g_per_cm3": 3.171, "youngs_modulus_gpa": 32.972, "mean_coordination": 3.0, "mean_bond_length_angstrom": 2.322, "formation_energy_ev_per_atom": -0.236, "static_dielectric_constant": 7.658, "refractive_index": 2.498, "tauc_gap_ev": 1.969, "bulk_modulus_gpa": 22.837, "shear_modulus_gpa": 13.091, "electronic_dielectric_constant": 6.093, "hse06_gap_between_levels_at_gamma_ev": 1.057, "failures": [], "structure_from_the_learned_potential": {"cubic_cell_side_angstrom": 14.133, "positions_angstrom": {"Se": [[6.511, 1.378, 9.644], [9.618, 2.348, 1.208], [5.424, 0.189, 12.786], [7.256, 5.825, 5.991], [5.786, 5.052, 9.067], [13.278, 6.799, 10.285], [5.299, 7.08, 11.767], [3.881, 2.226, 7.133], [10.59, 9.127, 11.972], [11.615, 0.223, 11.694], [5.746, 13.436, 4.737], [5.651, 11.972, 8.454], [7.076, 11.113, 11.9], [2.382, 9.868, 9.243], [9.47, 11.892, 9.661], [2.044, 13.334, 5.912], [0.834, 4.186, 6.752], [13.35, 12.898, 8.468], [0.738, 2.249, 11.751], [7.026, 9.338, 5.484], [1.809, 5.535, 12.69], [9.837, 13.922, 3.854], [13.097, 14.112, 1.919], [9.079, 10.46, 2.716], [1.821, 11.783, 2.292], [4.619, 1.524, 1.794], [11.929, 10.943, 0.893], [13.681, 6.219, 1.426], [11.845, 8.19, 3.716], [7.339, 13.518, 1.348], [9.037, 3.542, 8.416], [7.007, 8.809, 8.915], [10.208, 4.974, 3.666], [11.623, 9.487, 7.498], [11.726, 3.863, 12.335], [11.685, 5.918, 6.957], [3.982, 3.15, 11.311], [6.778, 4.934, 1.545], [7.397, 2.48, 3.964], [10.01, 5.653, 0.056], [13.151, 11.012, 11.589], [8.098, 13.982, 7.03], [7.625, 8.6, 0.213], [7.839, 3.363, 12.19], [12.567, 1.402, 5.891], [3.337, 6.786, 1.749], [12.241, 11.672, 4.591], [13.642, 3.456, 3.115], [4.802, 9.888, 2.035], [3.217, 4.367, 3.953]], "Si": [[4.031, 8.828, 12.565], [4.79, 10.94, 11.948], [2.891, 13.815, 9.732], [11.729, 0.294, 7.926], [3.263, 8.794, 0.66], [4.035, 12.61, 13.386], [5.385, 13.629, 2.501], [11.321, 10.306, 3.0], [2.409, 3.0, 5.573], [12.671, 2.188, 11.12], [8.538, 3.874, 2.548], [9.546, 7.685, 1.056], [1.08, 9.774, 0.639], [13.633, 8.04, 0.063], [10.651, 11.053, 6.167], [8.01, 13.04, 4.979], [7.454, 7.142, 12.592], [8.438, 0.998, 2.583], [11.382, 8.833, 0.008], [4.579, 0.977, 10.811], [2.013, 9.118, 11.425], [1.176, 0.052, 11.278], [0.147, 2.164, 7.472], [4.062, 11.964, 1.534], [8.85, 7.453, 9.096], [9.975, 12.855, 7.62], [8.565, 7.622, 5.435], [2.199, 0.734, 7.65], [1.634, 5.522, 0.852], [11.111, 4.465, 8.655], [13.738, 1.257, 3.744], [7.351, 10.95, 9.654], [8.636, 10.796, 4.926], [7.841, 5.491, 8.202], [9.749, 7.225, 3.382], [2.436, 1.304, 2.283], [1.768, 0.984, 4.497], [1.768, 13.045, 13.167], [9.578, 7.149, 11.314], [3.843, 11.572, 9.848], [1.138, 13.759, 1.201], [10.21, 7.709, 7.214], [0.484, 7.352, 12.098], [13.308, 13.125, 10.768], [1.045, 10.875, 12.705], [12.377, 2.43, 8.822], [6.133, 3.411, 10.609], [1.707, 3.58, 2.355], [11.374, 5.546, 10.782], [7.803, 5.149, 13.648]]}}, "structure_relaxed_by_dft": {"cubic_cell_side_angstrom": 14.1, "positions_angstrom": {"Se": [[6.466, 1.326, 9.659], [9.758, 2.423, 1.241], [5.183, 0.294, 12.883], [7.244, 5.821, 5.943], [5.769, 5.013, 9.02], [13.279, 6.673, 10.079], [5.209, 7.078, 11.72], [3.894, 2.281, 7.163], [10.503, 9.058, 11.844], [11.555, 0.191, 11.603], [5.851, 13.432, 4.662], [5.605, 11.918, 8.402], [7.0, 11.213, 11.859], [2.238, 9.939, 9.269], [9.473, 11.858, 9.642], [2.108, 13.38, 5.951], [0.824, 4.216, 6.73], [13.422, 12.82, 8.444], [0.737, 2.154, 11.81], [7.036, 9.34, 5.517], [1.784, 5.494, 12.558], [9.895, 13.881, 3.833], [13.128, 13.982, 2.022], [9.036, 10.453, 2.73], [2.171, 12.154, 2.682], [4.691, 1.566, 1.92], [11.73, 10.934, 0.737], [13.514, 6.046, 1.23], [11.848, 8.191, 3.607], [7.481, 13.665, 1.207], [9.003, 3.475, 8.313], [7.01, 8.779, 8.919], [10.244, 5.054, 3.619], [11.614, 9.43, 7.476], [11.712, 3.856, 12.286], [11.649, 5.837, 6.887], [3.939, 3.181, 11.252], [6.778, 4.907, 1.569], [7.502, 2.505, 3.999], [9.954, 5.633, 14.091], [13.072, 10.921, 11.557], [8.149, 14.0, 7.043], [7.556, 8.57, 0.169], [7.781, 3.313, 12.194], [12.535, 1.435, 5.88], [3.31, 6.721, 1.601], [12.273, 11.62, 4.542], [13.615, 3.429, 3.114], [4.682, 9.79, 2.03], [3.172, 4.518, 3.983]], "Si": [[3.952, 8.811, 12.56], [4.728, 10.922, 11.92], [2.85, 13.79, 9.759], [11.802, 0.249, 7.895], [3.021, 8.803, 0.647], [3.957, 12.543, 13.396], [5.564, 13.59, 2.404], [11.305, 10.306, 2.908], [2.441, 3.053, 5.562], [12.658, 2.156, 11.117], [8.588, 3.911, 2.554], [9.505, 7.676, 0.99], [0.758, 9.636, 0.971], [13.581, 7.942, 14.03], [10.694, 11.018, 6.127], [8.077, 13.04, 5.003], [7.375, 7.094, 12.526], [8.543, 1.064, 2.575], [11.337, 8.781, 14.008], [4.51, 0.986, 10.817], [1.919, 9.126, 11.451], [1.164, 14.048, 11.366], [0.166, 2.201, 7.472], [4.167, 11.938, 1.564], [8.834, 7.385, 9.047], [10.005, 12.819, 7.608], [8.57, 7.621, 5.398], [2.203, 0.794, 7.699], [1.563, 5.497, 0.761], [11.068, 4.4, 8.601], [13.771, 1.241, 3.776], [7.328, 10.938, 9.62], [8.649, 10.788, 4.948], [7.819, 5.442, 8.153], [9.729, 7.285, 3.321], [2.475, 1.412, 2.263], [1.834, 1.033, 4.5], [1.672, 12.853, 13.267], [9.537, 7.046, 11.262], [3.795, 11.566, 9.822], [1.232, 13.754, 1.314], [10.211, 7.648, 7.172], [0.399, 7.274, 11.966], [13.275, 13.018, 10.764], [0.88, 10.67, 12.942], [12.373, 2.4, 8.828], [6.106, 3.388, 10.586], [1.725, 3.645, 2.344], [11.361, 5.5, 10.691], [7.743, 5.12, 13.611]]}}, "run_times": ["melt and quench on a learned NEP in LAMMPS, and an anneal on PET-MAD-S 1.6, 6 runs (100 atoms): 716 to 774 s each on 4 vCPUs (Intel Xeon).", "r²SCAN+rVV10 relaxation in VASP, 6 runs (100 atoms): 375 to 1,194 s each on 16 vCPUs (AMD EPYC, Intel Xeon).", "r²SCAN response to a field in VASP, 4 runs (100 atoms): 1,224 to 2,171 s each on 16 vCPUs (AMD EPYC, Intel Xeon).", "r²SCAN+rVV10 force constants in VASP, 4 runs (100 atoms): 396 to 825 s each on 16 vCPUs (Intel Xeon).", "r²SCAN+rVV10 elastic constants in VASP, 6 runs (100 atoms): 551 to 1,313 s each on 16 vCPUs (AMD EPYC, Intel Xeon).", "HSE06 levels in VASP, 4 runs (100 atoms): 83 to 147 s each on 16 vCPUs (AMD EPYC, Intel Xeon).", "r²SCAN optical spectrum in VASP, 4 runs (100 atoms): 344 to 493 s each on 16 vCPUs (AMD EPYC, Intel Xeon)."]}